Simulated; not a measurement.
{"formula": "BaAl4O7", "space_group": "Pnma", "property": "Seebeck coefficient against doping and temperature", "of": {"carriers": "holes"}, "method": {"name": "Boltzmann equation at a constant relaxation time, on r²SCAN's bands with spin–orbit coupling", "program": "The DFT code and BoltzTraP2 26.3.1", "known_error": "In our only tests with gaps over 1 eV in r²SCAN, on three oxides and TiCoSb, whose gaps reach 2.2 eV, it fell short of all 14 measured coefficients, typically by a third. Our checks add no k-points between the lines that a note describes, so a value can occasionally be off by several times what they show, above all where many bands cross near an edge, as in a supercell."}, "notes": ["Each mass is that of one parabolic band with as many holes and the same conductivity or Seebeck coefficient.", "The values without an axis are for grains of all orientations side by side.", "While one sign of carrier conducts, the coefficient depends on how the relaxation time changes with energy, and not on its length. The second set of values has scattering in proportion to the density of states, which in doped crystals missed measurements by more, nearly always falling short, and sometimes had the wrong sign.", "Doping only moves the Fermi level in the static crystal's bands, which is crude at 10²¹ per cm³. Phonon drag and polarons are left out, and whether the crystal can be so doped or so heated isn't calculated.", "The remaining notes are on the crystal's structure and ground state.", "The gap in r²SCAN is typically 20 to 30% too narrow, by our tests."], "caution": "Some of these results are doubtful; see the notes after them.", "values": {"net_doping_per_cm3": [1e+18, 1e+19, 1e+20, 1e+21], "seebeck_coefficient_microvolt_per_K": {"300 K": [770, 572, 374, 178], "600 K": [825, 626, 428, 229], "900 K": [850, 651, 453, 253]}, "seebeck_coefficient_with_scattering_by_density_of_states_microvolt_per_K": {"300 K": [767, 568, 370, 177], "600 K": [821, 622, 424, 225], "900 K": [845, 646, 448, 248]}, "seebeck_coefficient_by_axis_microvolt_per_K": {"a": {"300 K": [746, 548, 350, 163], "600 K": [819, 621, 423, 227], "900 K": [853, 654, 456, 258]}, "b": {"300 K": [null, null, null, null], "600 K": [null, null, null, null], "900 K": [null, null, null, null]}, "c": {"300 K": [794, 596, 397, 198], "600 K": [837, 639, 440, 240], "900 K": [857, 658, 460, 259]}}, "conductivity_over_relaxation_time_1e18_per_ohm_m_s": {"300 K": [0.0029, 0.029, 0.29, 2.7], "600 K": [0.0024, 0.024, 0.24, 2.4], "900 K": [0.0021, 0.021, 0.21, 2.0]}, "conductivity_over_relaxation_time_by_axis_1e18_per_ohm_m_s": {"a": {"300 K": [0.001, 0.01, 0.1, 0.88], "600 K": [0.00079, 0.0079, 0.078, 0.74], "900 K": [0.00067, 0.0067, 0.066, 0.64]}, "b": {"300 K": [null, null, null, null], "600 K": [null, null, null, null], "900 K": [null, null, null, null]}, "c": {"300 K": [0.0041, 0.041, 0.41, 4.2], "600 K": [0.004, 0.04, 0.4, 4.0], "900 K": [0.0036, 0.036, 0.36, 3.5]}}, "fermi_level_below_the_valence_band_top_eV": {"300 K": [-0.18, -0.12, -0.06, 0.01], "600 K": [-0.4, -0.28, -0.16, -0.03], "900 K": [-0.64, -0.46, -0.28, -0.09]}, "conductivity_mass_in_electron_masses": {"300 K": [9.7, 9.7, 9.7, 10], "600 K": [12, 12, 12, 12], "900 K": [13, 13, 14, 14]}, "seebeck_mass_in_electron_masses": {"300 K": [8.5, 8.5, 8.5, 7.9], "600 K": [6.5, 6.5, 6.5, 6.2], "900 K": [5.3, 5.3, 5.2, 5.0]}, "highest_power_factor_over_relaxation_time_1e10_W_per_m_K2_s": {"300 K": 8.7, "600 K": 12, "900 K": 13}, "doping_at_that_power_factor_per_cm3": {"300 K": 1e+21, "600 K": 1e+21, "900 K": 1e+21}, "seebeck_coefficient_at_that_power_factor_microvolt_per_K": {"300 K": 178, "600 K": 229, "900 K": 253}, "gap_of_these_bands_eV": 5.06}, "structure": {"cell": {"a": 10.264, "b": 12.891, "c": 4.898}, "sites": [["Ba", "4c", 0.1664, 0.25, 0.2266], ["Al", "8d", 0.0922, 0.6319, 0.2937], ["Al", "8d", 0.1569, 0.0016, 0.7997], ["O", "4c", 0.3384, 0.25, 0.7082], ["O", "8d", 0.0693, 0.1162, 0.8024], ["O", "8d", 0.1097, 0.6134, 0.6454], ["O", "8d", 0.1899, 0.5312, 0.1453]], "relaxed_in": "r²SCAN", "starting_structure": "a calculated one from the Materials Project"}, "ground_state": {"method": "r²SCAN", "program": "dft", "energy_above_hull_meV_per_atom": 40, "magnetic_order": "none"}, "notes_on_the_results": {"notes": ["The holes are so heavy that they may hop rather than move in bands, which the calculation assumes.", "The bands have a gap of 5.06 eV, against a gap of 5.06 eV without spin–orbit coupling.", "The sums count the calculated bands' states within 1.2 eV of the band edges, with BoltzTraP2's limit on the Fermi function's argument (fd._FD_XMAX) set to 60. For the second set, our script finds the mean squared velocity at each energy in bins of 0.005 meV, on up to eight randomly shifted k-meshes.", "BoltzTraP2 interpolated the bands from 147 k-points that symmetry leaves distinct, and misses further points near the edges by about 3 meV. The crystal's lattice planes lie up to 12.9 Å apart, so each k-point near a band edge was put on a line of 12 across the zone, at right angles to those planes. As a check, the sums were repeated with lines of half as many, and with a Fourier series that is smoother from one line to the next, each time with other random shifts. That changes the given tables of Seebeck coefficients and conductivities by 3% or less, with a coefficient's size taken as at least 86 μV/K and at most 500. Any that it changes by over 5%, or doesn't give, is null, as is an axis's coefficient wherever its conductivity is. So is any mass or power factor that rests on one, or itself changes by over 10%, or whose best doping isn't settled.", "The highest power factor is sought among the dopings of 10¹⁷ to 10²¹ per cm³ that give the coefficient the carriers' own sign, and leave the Fermi level within 0.5 eV of the gap. At 300, 600 and 900 K it is still rising at one of those limits.", "The remaining notes are on the crystal's structure and ground state.", "The crystal's relaxation began in space group Pmc2_1 with 48 atoms in the primitive cell, and ended within 0.03 Å of the higher symmetry of space group Pnma.", "Another structure of this formula, one built by analogy with a form of SrAl₄O₇, in space group C2/c, lies 24 meV per atom below the crystal."]}, "run_times": {"this_property": ["r²SCAN+SOC single point with band energies, 4 runs (48 atoms, 16 k-points): from 56 s (bands at 10 k-points) to 17 min (bands at 97 k-points) on 16 vCPUs, summing to 23 min.", "BoltzTraP2, band interpolation and Boltzmann transport, 3 runs (48 atoms, 34 bands): from 25 s (93 irreducible k-points) to 30 s (147 irreducible k-points) on 4 vCPUs (AMD EPYC), summing to 84 s.", "Together these used 6.3 vCPU-hours."]}}